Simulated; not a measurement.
{"formula": "Rb2S", "space_group": "Fm-3m", "property": "refractive index and optical absorption", "method": {"name": "r²SCAN+rVV10 by independent particles, moved to HSE06's gap, without excitons, local fields, phonons or spin–orbit coupling", "program": "dft", "known_error": "In our tests on 54 crystals with direct gaps over 1.2 eV, it missed the refractive index measured below the gap by 3% on average, while Abbe numbers were about a quarter too high, and absorption near the edge was often only half the measured."}, "notes": ["The onsets share the error of HSE06's gap. In our tests on 150 semiconductors to which it gave 1 to 4 eV, HSE06 missed the measured gap by 0.3 eV on average, and was up to about 1 eV too narrow in ionic ones.", "The remaining notes are on the crystal's structure and ground state.", "The gap in r²SCAN+rVV10 is typically 20 to 30% too narrow, by our tests."], "structure": {"cell": {"a": 7.707}, "sites": [["Rb", "8c", 0.25, 0.25, 0.25], ["S", "4a", 0, 0, 0]], "relaxed_in": "r²SCAN+rVV10", "starting_structure": "a measured one from the Crystallography Open Database"}, "values": {"refractive_index_at_long_wavelengths": 1.78, "electronic_permittivity": 3.16, "refractive_index_at_589_nm": 1.85, "abbe_number": 13, "onset_of_direct_absorption_at_1_per_μm_eV": 3.39, "onset_above_band_gap_eV": 0.41, "onset_of_direct_absorption_at_10_per_μm_eV": 3.92, "direct_absorption_at_589_nm_per_μm": 0, "efficiency_of_an_ideal_solar_cell_0.5_μm_thick_by_direct_absorption_percent": 1.5}, "ground_state": {"method": "r²SCAN+rVV10", "program": "dft", "energy_above_hull_meV_per_atom": 0, "magnetic_order": "none"}, "notes_on_the_results": {"notes": ["Every transition is moved up by 0.70 eV, which makes the least direct gap 3.39 eV, as in HSE06. The band gap in HSE06 is 2.97 eV, and without phonons nothing is absorbed between the two.", "The transition across r²SCAN+rVV10's least direct gap, at Γ, is allowed: its Kane energy 2|p|²/m is 4.15 eV, as a mean over polarisations. That is summed over the 3 transitions within about 0.03 eV of the lowest.", "Up to 10 eV, the mean ε₂, smoothed, has peaks of 5.7 at 4.6 eV, 7.6 at 6.3 eV, 2.0 at 8.3 eV and 3.7 at 9.3 eV.", "Sunlight (AM1.5G) offers 2.0 mA/cm² above the band gap of 2.97 eV, of which a film 500 nm thick on a mirror, with no reflection at its front, absorbs 0.6 by direct transitions. With only the radiative loss of a perfect absorber with that gap, a film's efficiency would be 1.5%. With so indirect a gap a real film also absorbs with a phonon's help, as silicon does, and could be far more efficient."]}, "run_times": {"this_property": ["HSE06 single point with band energies (3 atoms, 5×5×5 k-mesh, bands at 3 k-points): 7 s on 16 vCPUs (AMD EPYC).", "r²SCAN+rVV10 single point with independent-particle optics, 2 runs (3 atoms, 5×5×5 k-mesh): 5 s (1 k-point for the optics, 9 empty bands) and 7 s (20 empty bands) on 4 vCPUs (AMD EPYC).", "Together these used 2.7 vCPU-minutes."]}}